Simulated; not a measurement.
{"formula": "Mn4Al11", "space_group": "P-1", "property": "surface energy and work function", "of": {"face": "(0 1 0)", "termination": "half a plane of Al, with Al at 0.51 Å and Mn at 0.66 Å beneath it as cut"}, "method": {"name": "r²SCAN on a slab", "program": "dft", "known_error": "In our r²SCAN tests on four faces of Fe and Ni, work functions were 0.25 to 1.0 eV too low, and Fe's mean surface energy matched measurement; other magnets' are untested."}, "notes": ["The slab was started in the crystal's magnetic order, and no other was tried at the face.", "The surface stress is rough: in our test on one face of a metal, it went from 0.8 to 1.9 N/m with the mesh and the thickness.", "The moments are sizes, for each element's outermost atoms, however deep those lie. Each is within a sphere whose radius is about 0.4 of its atom's shortest bond, so a change in that bond at the face changes the value by that alone.", "The cut leaves half of one plane on each side, and a face that ends in a whole plane can have very different values.", "The cut breaks 31.8 Al–Al (2.64 to 3.16 Å), 20.4 Mn–Al (2.42 to 2.73 Å) and 2.3 Mn–Mn (2.71 Å) bonds per nm², for the two new faces together.", "The slab is bare and stoichiometric. A learned potential (PET-OMat) chose its cut and starting positions, from which r²SCAN relaxed it. A reconstruction may have been missed, and no other thickness was tried.", "The remaining notes are on the crystal's structure and ground state.", "r²SCAN can give a metal moments that are too large, or that the real one lacks, and can choose the wrong order."], "caution": "Some of these results are doubtful; see the notes after them.", "values": {"surface_energy_J_per_m2": 1.64, "work_function_eV": 4.26, "tensile_surface_stress_averaged_over_directions_N_per_m": 0.0, "outer_atoms_move_out_from_slab_middle_A": {"Al": -0.14}, "moment_within_spheres_of_topmost_atoms_μB": {"Mn": 3.46}, "their_moment_within_spheres_in_the_crystal_μB": {"Mn": 2.62}}, "structure": {"cell": {"a": 5.006, "b": 5.099, "c": 8.804, "alpha": 74.71, "beta": 87.98, "gamma": 79.9}, "sites": [["Mn", "2i", 0.3235, 0.8636, 0.5968], ["Mn", "2i", 0.3372, 0.6108, 0.1287], ["Al", "1a", 0, 0, 0], ["Al", "2i", 0.0659, 0.8442, 0.3179], ["Al", "2i", 0.154, 0.541, 0.8735], ["Al", "2i", 0.1602, 0.3003, 0.3778], ["Al", "2i", 0.4142, 0.3419, 0.6314], ["Al", "2i", 0.4764, 0.1054, 0.1274]], "relaxed_in": "r²SCAN", "starting_structure": "a measured one from the Crystallography Open Database", "slab": {"atoms": 90, "thickness_A": 14.5, "surface_cell": {"a": 8.8, "b": 10.01, "gamma": 88.0}}}, "ground_state": {"method": "r²SCAN", "program": "dft", "energy_above_hull_meV_per_atom": 9, "magnetic_order": "ferrimagnetic"}, "notes_on_the_results": {"notes": ["Another cut of this face gives 1.65 J/m², as the mean of its two sides.", "Another cut of this face, which the learned potential puts about as low or lower, wasn't calculated to the end or failed a check."]}, "run_times": {"this_property": ["The learned potential PET-OMat, first guess at the structure, which DFT may not use (15 atoms): 10 s on 4 vCPUs (Intel Xeon).", "The learned potential PET-OMat, screening and relaxations of candidate slabs, 4 runs (at most 96 atoms): from 58 s (1 face) to 8.1 min (15 faces) on 16 vCPUs, summing to 13 min.", "r²SCAN relaxation in a fixed cell, 6 runs (spin-polarised, cell with vacuum): from 16 min (45 atoms, 40 k-points, 6 steps) to 48 min (90 atoms, 20 k-points, 10 steps) on 16 vCPUs, summing to 3.2 h.", "r²SCAN single point, 9 runs (spin-polarised): from 1.9 min (15 atoms, 1,078 k-points) to 22 min (45 atoms, 77 k-points, cell with vacuum) on 16 vCPUs, summing to 69 min.", "r²SCAN single point, 2 runs (90 atoms, 42 k-points, spin-polarised, cell with vacuum): 6.8 to 8.0 min each on 32 vCPUs (AMD EPYC).", "Together these used 81 vCPU-hours.", "These runs were for 6 cuts of its faces together."]}}